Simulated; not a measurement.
{"material": "amorphous Ge₃₈As₁₅S₄₇", "family": "chalcogenide glasses", "design": {"Ge": 38, "As": 15, "Sb": 0, "Si": 0, "Ga": 0, "chalcogens": {"S": 100}}, "nominal_atomic_percent": {"Ge": 38, "As": 15, "S": 47.0}, "method": "A learned potential (a NEP fitted to r²SCAN-D3) cooled 16 melts of about 400 atoms from 1400 K at 0.5 K/ps in LAMMPS. The melts were cooled under 0.1 GPa, which was then released. The densities and neighbours are the potential's, at 300 K, over the 16 that stayed amorphous. The mean coordination counts an atom's neighbours, which lie within 1.18 times the sum of the covalent radii. The neighbours are counted in the same way. The rest are means over small cells, which the potential quenched faster. r²SCAN-D3 in the DFT code relaxed the atoms without spin, in a cell whose volume the potential had set, and HSE06 was run on the result. A gap lies between a cell's highest filled and lowest empty levels at Γ. The gap without tail states leaves about four orbitals per hundred atoms out of each band. The formation energy is from the elements' crystals, with no correction. The quench is many orders of magnitude faster than any real melt's, and the glass has no hydrogen or pores, so a deposited film may be denser or lighter. This composition may crystallise or unmix when it is really melted. In tests r²SCAN-D3 lowered the potential's resting cells by 20 to 75 meV/atom, so the potential's structures are approximate.", "check_against_measurements": {"summary": "This method's density was compared with 44 bulk chalcogenide glasses. It was 5% low on average and 12% low at worst, and a change between any two was off by 4.4% (root mean square). Between like glasses of one series it did no better than keeping the volume of an atom constant. The error follows the composition, for a reason that is unchecked. Ge–As–Se glasses with at most 25% Ge and at least 60% Se were 6 to 10% too light and GeS₂ 12%, while selenides with 33 to 40% Ge were within 2%, glasses with Ga within about 3%, and tellurides 0 to 5% too light. The number density is the same quantity over the known mean mass, so it has the same errors. No deposited film was compared, and nor was any gap, formation energy or coordination number.", "properties": {"density": {"bar": "met", "least_change_taken_as_resolved": "13%"}, "number density": {"bar": "met", "least_change_taken_as_resolved": "13%"}}}, "density_g_per_cm3": {"mean": 3.508, "standard_error": 0.012}, "atoms_per_nm3": {"mean": 39.187, "standard_error": 0.133}, "mean_coordination": {"mean": 2.87, "standard_error": 0.003}, "formation_energy_ev_per_atom": {"mean": -0.154, "standard_error": 0.006}, "r2scan_gap_ev": {"mean": 0.713, "standard_error": 0.036}, "r2scan_gap_without_tail_states_ev": {"mean": 1.696, "standard_error": 0.058}, "hse06_gap_ev": {"mean": 1.05, "standard_error": 0.051}, "hse06_gap_without_tail_states_ev": {"mean": 2.168, "standard_error": 0.065}, "each_glass_density_g_per_cm3": [3.571, 3.525, 3.498, 3.4, 3.557, 3.442, 3.537, 3.598, 3.509, 3.491, 3.519, 3.512, 3.503, 3.502, 3.499, 3.463], "neighbours": {"As": {"As": {"number": 1.462, "distance_angstrom": 2.494}, "Ge": {"number": 1.291, "distance_angstrom": 2.497}, "S": {"number": 0.324, "distance_angstrom": 2.273}}, "Ge": {"As": {"number": 0.509, "distance_angstrom": 2.497}, "Ge": {"number": 0.687, "distance_angstrom": 2.55}, "S": {"number": 2.507, "distance_angstrom": 2.294}}, "S": {"As": {"number": 0.103, "distance_angstrom": 2.273}, "Ge": {"number": 2.027, "distance_angstrom": 2.294}}}, "small_cells": {"asked": 6, "relaxed": 6, "with_hse06": 6, "whose_relaxation_ended_early": 0, "with_crystalline_order": 0}, "run_times": ["a learned potential's quench at 0.5 K/ps in LAMMPS, 4 melts to a run, 4 runs (400 atoms): 5,327 to 8,624 s each on 4 vCPUs (AMD EPYC, Intel Xeon).", "a learned potential's quench of 6 small cells in LAMMPS (79 atoms): 218 s on 4 vCPUs (AMD EPYC).", "r²SCAN-D3 relaxation, 6 runs (79 to 81 atoms): 66 to 331 s each on 16 vCPUs (AMD EPYC, Intel Xeon).", "r²SCAN-D3 single point, 6 runs (79 to 81 atoms): 7 to 19 s each on 16 vCPUs (AMD EPYC, Intel Xeon).", "HSE06 single point, 6 runs (79 to 81 atoms): 19 to 56 s each on 16 vCPUs (AMD EPYC, Intel Xeon)."]}